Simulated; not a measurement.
{"formula": "Ba4GeP", "space_group": "I4_1/amd", "property": "orbital make-up of the electronic states", "method": {"name": "r²SCAN, with Löwdin's projections of the states", "program": "our DFT code", "known_error": "In our tests on 61 crystals, our DFT code and VASP agreed within 0.05 eV on a centre and 1 point on a share nine times in ten, but another choice of orbitals often changes a share by 10 to 60% of itself, and typically moves a centre by 0.1 eV, or by 0.3 for an early metal's d and 0.7 for a metal's p."}, "notes": ["Our DFT code projects the states on free atoms' orbitals, made orthogonal by Löwdin's method, and our own script averages over energy, so counts and shares are approximate.", "A shell's centre is the mean energy of the middle 80% of its filled states, over all its element's atoms, and its marks are the means around their 10% and 90% points. Its count includes its share of the bonds, so a formally empty shell has one too.", "Energies are from the Fermi level, and states are counted down to −17 eV. A shell may have gaps between its marks, so its centre is a mean and needn't be a level. Weight in a distant band can pull a mark far out, and the centre too.", "Densities of states are of both spins, and are converged to about 5%, except beside narrow peaks and in dips. Those at the Fermi level are averaged over about 0.1 eV, so beside a steep edge they take in its tail.", "The rest of the states lies in shells that aren't named, such as most elements' outer s, or in no orbital, as between the atoms. Most metals' empty p shells aren't projected on, so their neighbours' counts and shares take in part of that weight.", "The empty d shell of Ba is projected on for the shares, and not for the counts.", "The d shell of Ba is wide enough to take in part of the neighbours' states, so its weight at the Fermi level can be too high.", "These states are calculated without spin–orbit coupling, which would split Ba 5p."], "caution": "The crystal's structure or ground state is in some doubt; see the notes after the results.", "values": {"filled_shells": {"Ba 5p": {"electrons_per_atom": 6.0, "centre_eV": -14.45, "lower_mark_eV": -14.8, "upper_mark_eV": -14.1}, "Ge 4s": {"electrons_per_atom": 1.7, "centre_eV": -7.37, "lower_mark_eV": -7.5, "upper_mark_eV": -7.3}, "Ge 4p": {"electrons_per_atom": 4.3, "centre_eV": -1.15, "lower_mark_eV": -2.5, "upper_mark_eV": -0.8}, "P 3p": {"electrons_per_atom": 4.9, "centre_eV": -2.28, "lower_mark_eV": -2.7, "upper_mark_eV": -1.6}}, "states_at_the_fermi_level_per_eV_per_atom": 0.24, "mean_states_per_eV_per_atom_in_ranges_from_the_fermi_level": {"−1.5 to 0 eV": 0.71, "−0.3 to 0 eV": 0.24, "0 to 0.3 eV": 0.45, "0 to 1.5 eV": 0.77}, "shares_at_the_fermi_level_percent": {"Ba 5d": 75, "Ge 4p": 9, "P 3p": 3, "Ge 4s": 1, "the rest": 12}, "states_at_the_fermi_level_per_eV_per_atom_of_its_element": {"Ba 5d": 0.27, "Ge 4s": 0.019, "Ge 4p": 0.13, "P 3p": 0.038}}, "structure": {"origin_choice": 2, "cell": {"a": 7.846, "c": 15.715}, "sites": [["Ba", "16f", 0.2546, 0, 0], ["Ge", "4a", 0, 0.75, 0.125], ["P", "4b", 0, 0.25, 0.375]], "relaxed_in": "r²SCAN", "starting_structure": "a calculated one from the Alexandria database"}, "ground_state": {"method": "r²SCAN", "program": "our DFT code", "energy_above_hull_meV_per_atom": 9, "magnetic_order": "ferromagnetic"}, "notes_on_the_results": {"notes": ["Within 1.5 eV of the Fermi level the density of states, per eV and atom and averaged over about 0.1 eV, is highest (1.50) at the upper end of that range. Within 1.5 eV of the Fermi level it is lowest (0.23) at −0.05 eV.", "The remaining notes are on the crystal's structure and ground state.", "DFT often gives a metal weak moments that the real one lacks, so this one's may not be real."]}, "run_times": {"this_property": ["Our DFT code, r²SCAN single point with density of states, 2 runs (12 atoms, 5×5×5 k-mesh, 10×10×10 k-mesh for the density of states, spin-polarised): 64 s to 1.8 min each on 16 vCPUs.", "Of these, the runs added for the analysis of the shells (methods run: r²SCAN) used 17 vCPU-minutes.", "Of these, the runs added for the analysis of the Fermi level (methods run: r²SCAN) used 29 vCPU-minutes.", "A calculation may also rest on runs that weren't added for it."]}}